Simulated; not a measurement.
{"fragment": "CH3CH2CH2", "formula": "C3H7", "face": "Mo₅Si₃(110)", "about": "Part of a network of reactions for the thermal atomic layer deposition of Mo5Si3 on itself. The slab was cut from the crystal at rev-vdW-DF2's lattice (a = 9.661, c = 4.905 Å), and is 6.8 Å thick, with its lowest 39% of atoms held and Si outermost. In rev-vdW-DF2 it had the lowest surface energy of 18 endings of 3 low-index faces that aren't polar, each in its smallest cell, at chemical potentials midway between those of the film's equilibria with its two neighbouring solids. In rev-vdW-DF2's tests of this slab with Cl, CO and an adatom, a finer k-mesh than the energies' moved an energy of adsorption by up to 0.01 eV (0.7%), a wider cell (where the site was the same) by 0.010 eV (0.5%), and more held layers by 0.11 eV (5.8%), where the percentages are of those energies' mean size.", "method": "Plane-wave PAW DFT. rev-vdW-DF2 made the structures and vibrations, from starts that learned potentials proposed, and r²SCAN+rVV10, optB88-vdW and RPBE are single points on those structures. optB88-vdW is close kin to rev-vdW-DF2, so their agreement shows little, and RPBE has no dispersion, so it binds large fragments too weakly. A star marks what is adsorbed. Each fragment is alone in its cell on a clean face, where a film that grows is crowded and rough. Energies are electronic, with no zero-point energy unless they say so. The slab is Mo30Si24, with its lowest 21 atoms held, in a cell of 1.01 nm² by 25 Å, with a dipole correction. Its k-mesh is 2×2 shifted for structures and 3×3 for energies, which are extrapolated from a Gaussian smearing of 0.2 eV. Each energy had a search for lower electronic states. rev-vdW-DF2's also tested for a magnet, and the other methods have spin only where it found one. Free molecules and solids were relaxed in rev-vdW-DF2 too, in cells and meshes of their own, and each method has one cutoff for them and the slab. Atoms count as bonded within 1.22 times the sum of their covalent radii plus 0.1 Å, and hollows of different stacking aren't told apart. Wavenumbers are with the slab held still, so by the reduced mass the stretch of a bond to one of its atoms is too low, by up to about half where that atom is much the lighter.", "search": "The learned potential PET-MAD relaxed 112 starts, which were made by docking it at random sites. It then tried 64 changes to the lowest. Another learned potential relaxed 144 more starts. DFT relaxed 5 of the proposed structures.", "known_errors": ["Against 9 binding energies of H, O and small molecules on Ru, Rh and Ir, derived from measurements, the mean absolute error was 0.33 eV (29% of the mean size) in rev-vdW-DF2, 0.49 (43%) in r²SCAN+rVV10, 0.33 (29%) in optB88-vdW and 0.29 (25%) in RPBE. In rev-vdW-DF2, all of them were too strong. RPBE's error is mostly that of NH₃ and two alkanes, which it binds too weakly or not at all. In rev-vdW-DF2, 7 differences between them of over 0.2 eV (0.61 on average) were 25% off, and 100% had the right sign. So rev-vdW-DF2 missed our pass mark (0.2 eV and 25%, with differences under 50% off and 85% right in sign). Trends between faces are barely tested. No measured case had a halogen, a precursor or a large ligand, or was on Mo or a compound.", "A random 75 early fragments were searched again, about three times as hard and from another seed. In rev-vdW-DF2 that found a state over 0.1 eV lower (3% of a mean formation energy) in 6 of them, by at most 0.8 eV. The larger ones among them had had about 50 to 65 starts on PET-MAD, where later ones have 112."], "formation_energy_eV": {"reaction": "3 CH4(g) → CH3CH2CH2* + 2.5 H2(g)", "rev-vdW-DF2": 1.28, "r²SCAN+rVV10": 1.45, "optB88-vdW": 1.27, "RPBE": 2.33, "range": "1.06 eV, 67% of their mean size (0.18 eV without RPBE)", "signs": "agree"}, "in_rev-vdW-DF2": {"bonded": "C to 2 Mo; H to 1 Mo", "bonds_to_the_slab_Å": {"C1–Mo(s)": [2.24, 2.42], "H3–Mo(s)": [1.98]}, "own_bonds_Å": {"C1–H3": 1.16, "C1–C4": 1.53, "C4–C7": 1.53}, "bader_charge_e": -0.39, "bader_charges_e": {"C1": -0.38, "C4": 0.06, "C7": 0.02}, "work_function_eV": {"clean": 4.92, "with_it": 4.58}, "d_band_centre_of_the_bonded_atoms_when_clean_eV": -0.32, "largest_move_of_a_slab_atom_Å": 0.16, "wavenumbers_cm-1": "55 75 88 206 236 246 340 513 551 754 876 957 1014 1036 1146 1215 1249 1293 1355 1404 1419 1443 1445 2358 2891 2920 2927 2940 2991 3005", "poses_and_their_eV_above_it_on_the_structures_mesh": [["C to 2 Mo; H to 1 Mo", 0.0], ["C to 1 Si", 0.02], ["C to 1 Si", 0.05]], "structure_Å": "C1 0.00 0.00 1.06; H2 -0.48 0.89 1.51; H3 -0.92 -0.71 1.08; C4 0.97 -0.63 2.07; H5 1.54 -1.44 1.60; H6 1.71 0.14 2.36; C7 0.26 -1.17 3.32; H8 -0.46 -1.96 3.04; H9 -0.31 -0.37 3.83; H10 0.98 -1.59 4.03; Mo(s) 0.82 0.80 -0.86; Mo(s) -0.96 -1.10 -0.87"}, "run_times": ["a search for a fragment's poses with the learned potential PET-MAD (64 atoms): 564 s on 16 vCPUs (AMD EPYC).", "relaxations with a learned potential, and not DFT (64 atoms): 26 s on one shared H100.", "rev-vdW-DF2 relaxation of a slab, 6 runs (54 to 64 atoms): 20 to 489 s each on 16 vCPUs (AMD EPYC, Intel Xeon).", "rev-vdW-DF2 single point on a slab, with a search for lower electronic states, 4 runs (54 to 64 atoms): 17 to 474 s each on 16 vCPUs (AMD EPYC, Intel Xeon).", "r²SCAN+rVV10 single point on a slab, with a search for lower electronic states, 2 runs (54 to 64 atoms): 51 to 255 s each on 16 vCPUs (AMD EPYC, Intel Xeon).", "optB88-vdW single point on a slab, with a search for lower electronic states, 2 runs (54 to 64 atoms): 41 to 74 s each on 16 vCPUs (Intel Xeon).", "RPBE single point on a slab, with a search for lower electronic states, 2 runs (54 to 64 atoms): 29 to 41 s each on 16 vCPUs (AMD EPYC, Intel Xeon).", "rev-vdW-DF2 force constants of an adsorbate by finite differences in the DFT code, 2 runs (64 atoms): 435 to 437 s each on 16 vCPUs (Intel Xeon)."]}